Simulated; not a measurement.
{"formula": "CrPd6Sn", "space_group": "P4/mmm", "property": "relaxed structure and formation energy", "method": {"name": "r²SCAN", "program": "dft", "known_error": "On magnetic metals in our tests, it missed measured formation enthalpies by 0.08 eV per atom and volumes by 2% on average. Its competing phases and elements may have used any of our builds. Put on one zero, their energies agreed within 0.13 meV per atom in nine of ten, but about one magnetic run in fifty ended in another state."}, "notes": ["A learned potential took the relaxation's first steps, and DFT finished it. No distortion of lower symmetry was looked for, except any that an order of spins or orbitals brings, so the crystal may be unstable against one.", "The values with spin–orbit coupling rest on a further run, with no atom moved and the spins started along c. All the others leave it out.", "The hull is built from a list of measured and predicted phases of these elements, in the same method. Most of those were relaxed by a learned potential and then loosely by DFT, which in a few left the potential's cell as it was.", "In our tests the cohesive energies of 22 transition metals missed by 0.4 eV per atom on average, and a compound carries its elements' errors in proportion.", "The states at the Fermi level are averaged over about 0.1 eV.", "A label such as Pd1 counts that element's sites, in the structure's order.", "Our list of phases has no other structure of this formula, so none was compared.", "r²SCAN puts the magnetic metals Cr, Fe and Co too low in energy beside many of their compounds, so one that has been made can seem unstable, most of all where that element is among its competing phases. In our tests, the formation energies of CoSb, Co₂P, Zr₂Co, HfCo₂, FeGe, FeSi and Cr₃Si lay about 0.1 to 0.2 eV per atom above measured ones, but those of Pt's alloys with Cr or Fe (CrPt₃, FePt, FePt₃ and Fe₃Pt) lay about as far below. r²SCAN puts grey tin, the reference for Sn, about 0.1 eV per atom too far below white tin, the metal (against the real difference in Mehl et al., arXiv:2010.07168). So a metal's formation energy can be about 0.1 eV too high for each Sn atom, as our fit to measured intermetallics also finds, with a wide scatter. That changes its energy above the hull only where elemental Sn is a competing phase.", "r²SCAN can give a metal moments that are too large, or that the real one lacks, and can choose the wrong order."], "structure": {"cell": {"a": 3.968, "c": 7.826}, "sites": [["Cr", "1a", 0, 0, 0], ["Pd", "1c", 0.5, 0.5, 0], ["Pd", "1d", 0.5, 0.5, 0.5], ["Pd", "4i", 0, 0.5, 0.2442], ["Sn", "1b", 0, 0, 0.5]], "relaxed_in": "r²SCAN", "before_relaxation": {"source": "a calculated one from the Alexandria database", "space_group": "P4/mmm", "cell": {"a": 3.992, "c": 7.898}, "sites": [["Cr", "1a", 0, 0, 0], ["Pd", "1c", 0.5, 0.5, 0], ["Pd", "1d", 0.5, 0.5, 0.5], ["Pd", "4i", 0, 0.5, 0.2432], ["Sn", "1b", 0, 0, 0.5]]}}, "values": {"formation_energy_eV_per_atom": -0.31, "energy_above_hull_meV_per_atom": 21, "cohesive_energy_eV_per_atom": 4.23, "band_gap_eV": 0.0, "states_at_fermi_level_per_eV_per_atom": 0.89, "unenhanced_sommerfeld_coefficient_mJ_per_K2_per_mol_of_atoms": 2.09, "density_g_per_cm3": 10.91, "volume_Å3_per_atom": 15.4, "magnetic_order": "antiferromagnetic", "kind_of_order_is_decided_in_this_method": true, "net_moment_μB_per_formula_unit": 0.0, "formation_energy_with_spin_orbit_eV_per_atom": -0.306, "band_gap_with_spin_orbit_eV": 0.0, "states_at_fermi_level_with_spin_orbit_per_eV_per_atom": 0.88, "dimensions_of_bonding": 3, "is_polar": false, "nearest_neighbours_Å": {"Cr–Pd": 2.75, "Pd–Pd": 2.75, "Pd–Sn": 2.81}, "neighbours": {"Cr": "12 Pd (8 at 2.75 and 4 at 2.81 Å) [cuboctahedron]", "Pd1": "8 Pd at 2.75 Å and 4 Cr at 2.81 Å [cuboctahedron]", "Pd2": "4 Sn at 2.81 Å and 8 Pd at 2.82 Å [cuboctahedron]", "Pd3": "2 Cr at 2.75 Å, 8 Pd (2 at 2.75, 4 at 2.81 and 2 at 2.82 Å) and 2 Sn at 2.82 Å [cuboctahedron]", "Sn": "12 Pd (4 at 2.81 and 8 at 2.82 Å) [cuboctahedron]"}, "shortest_distances_of_other_pairs_Å": {"Cr–Sn": 3.91, "Cr–Cr": 3.97, "Sn–Sn": 3.97}, "lowest_mixture_of_other_formulas": [{"formula": "CrPd3", "space_group": "Pm-3m", "share_of_atoms": 0.5, "formation_energy_eV_per_atom": -0.161, "structure_is_from": "the Materials Project"}, {"formula": "Pd3Sn", "space_group": "Pm-3m", "share_of_atoms": 0.5, "formation_energy_eV_per_atom": -0.5, "structure_is_from": "the Materials Project"}], "energy_above_that_mixture_meV_per_atom": 21}, "notes_on_the_results": {"notes": ["The formation energy is relative to antiferromagnetic bcc Cr, fcc Pd (ferromagnetic in r²SCAN, unlike the real metal; the moments lower that metal by about 10 meV per Pd atom) and grey Sn."]}, "run_times": {"relaxation_and_ground_state": ["The learned potential PET-OMat, first guess at the structure, which DFT may not use (8 atoms): 9 s on 4 vCPUs (AMD EPYC).", "r²SCAN single point, 8 runs (spin-polarised): from 12 s (8 atoms, 64 k-points) to 30 s (16 atoms, 196 k-points, light settings) on 4 vCPUs (AMD EPYC), summing to 2.7 min.", "r²SCAN single point, 4 runs (16 atoms, spin-polarised): from 9 s (200 k-points, light settings) to 26 s (392 k-points) on 16 vCPUs (AMD EPYC), summing to 64 s.", "r²SCAN relaxation, 3 runs (spin-polarised): from 12 s (8 atoms, 294 k-points, 5 steps) to 22 s (16 atoms, 392 k-points, 4 steps) on 16 vCPUs (AMD EPYC), summing to 50 s.", "r²SCAN single point with band energies (16 atoms, 392 k-points, bands at 100 k-points, spin-polarised): 35 s on 16 vCPUs (AMD EPYC).", "r²SCAN single point with density of states (16 atoms, 72 k-points, 576-point k-mesh for the density of states, spin-polarised): 16 s on 16 vCPUs (AMD EPYC).", "r²SCAN+SOC single point with density of states (16 atoms, 72 k-points, 576-point k-mesh for the density of states): 52 s on 16 vCPUs (AMD EPYC).", "Together these used 69 vCPU-minutes."]}}